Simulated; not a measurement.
{"material": "amorphous Si₆₈Al₃₂ oxynitride with 68% N", "nominal_atomic_percent": {"Al": 13.48, "N": 39.35, "O": 18.52, "Si": 28.65}, "how_its_cells_were_made": "The learned potential PET-MAD-S 1.6 cooled 6 melts of about 101 atoms (starting temperature 3600 to 4300 K) at 80 to 94 K/ps, with its pressure corrected to DFT's, to 45% of their starting temperature, and then to 300 K in a few ps. VASP, in r²SCAN+rVV10 without spin, then relaxed each glass's atoms and volume at 0 K. Springs kept the hot anions from pairing. So fast a quench leaves more disorder than a real glass has, and the composition may really crystallise or unmix.", "cells": 6, "density": {"method": "The volume that VASP's r²SCAN+rVV10 gave after the learned potential's quench.", "known_error": "It was 4% from the measured density (root mean square) in 45 oxide glasses and dense films.", "g_per_cm3": 2.93}, "thermal_conductivity": {"method": "Calculated by the harmonic theory of Allen and Feldman, in r²SCAN+rVV10 without spin, by our plane-wave PAW DFT code. That relaxed each cell's atoms again at its volume, to 0.003 eV/Å, and found its force constants by perturbation theory, at 500 eV and Γ. They were interpolated to 4×4×4 wavevectors, with the long-ranged forces of the Born charges. A mode's diffusivity sums its couplings to the others by the heat flux, and we gave that sum's delta function a Gaussian's standard deviation of 1.7 to 1.8 meV, which is four spacings of the lower half of the modes. The modes have Bose–Einstein statistics, and the structure is frozen at every temperature. Anharmonicity, the long free paths of sound waves, any electrons' heat and a film's interfaces are left out.", "known_error": "It usually reads low, and it failed its check on films. For about 55 bulk oxide glasses at room temperature, it gave a median 0.8 of the measured value, and 0.65 to 1.1 for eight in ten. About a quarter of those were measured as diffusivities, which we multiplied by our own heat capacities. For 19 oxide and nitride films the median was 0.8 too, but that range was 0.5 to 1.6, and it predicted the changes between one laboratory's films no better than assuming none. In–Zn and In–Ga–Zn oxides read 0.45 to 0.75, and no oxide of Hf or Zr could be checked. Other temperatures are nearly unchecked, and the cold values can be much lower still, as Si₃N₄'s was at 100 K.", "numerical_tests": "In tests on three to fourteen oxide cells each, other k-points, a higher cutoff or HSE06 moved the value at 300 K by under 2%. Twice the atoms moved Al₂O₃'s by 2%, and SiO₂'s by −1 ± 8%. VASP's force constants, with our own sum, agreed within 3% in two cells.", "cautions": ["Some of these results are doubtful; see the notes after them."], "at_300_k_w_per_m_k": 1.3, "its_standard_error_over_the_cells": 0.03, "by_cell_at_300_k_w_per_m_k": {"1": 1.38, "2": 1.28, "3": 1.2, "4": 1.39, "5": 1.28, "6": 1.28}, "thermal_diffusivity_at_300_k_mm2_per_s": 0.619, "by_temperature_w_per_m_k": {"100 K": 0.488, "150 K": 0.781, "200 K": 1.01, "250 K": 1.17, "300 K": 1.3, "400 K": 1.47, "500 K": 1.58, "600 K": 1.64}, "notes_on_the_results": {"cautions": ["In every cell, halving or doubling the Gaussian changes the value at 100 K by 13 to 18%."]}}, "minimum_thermal_conductivity": {"method": "Cahill and Pohl's formula, for comparison, with the speeds of sound from Voigt's averages of VASP's r²SCAN+rVV10 elastic constants. For those a learned potential proposed how the ions follow a strain.", "known_error": "For about 75 oxides and nitrides, the value at 300 K was a median 1.0 times the measured one, and 0.7 to 1.6 for eight in ten. Such cells' Young's moduli average about a fifth under the measured ones, so the speeds are probably a tenth low.", "longitudinal_and_transverse_speeds_km_per_s": [9.07, 5.17], "at_300_k_w_per_m_k": 1.5, "at_high_temperature_w_per_m_k": 2.1}, "thermodynamics": {"method": "Our harmonic sums over the same r²SCAN+rVV10 modes of our DFT code, at constant volume.", "known_error": "They weren't checked against measurements. They leave out anharmonicity, expansion, the glass transition and the configurational entropy.", "heat_capacity_j_per_g_k": {"100 K": 0.187, "150 K": 0.345, "200 K": 0.489, "250 K": 0.614, "300 K": 0.718, "400 K": 0.872, "500 K": 0.973, "600 K": 1.04}, "vibrational_entropy_at_300_k_j_per_k_and_mole_of_atoms": 11.2, "zero_point_energy_mev_per_atom": 105.0}, "vibrations": {"method": "Our sums over the same harmonic r²SCAN+rVV10 modes and Allen–Feldman diffusivities of our DFT code, with the cells pooled. A participation ratio is 1 where all atoms share a mode's energy equally.", "known_error": "They weren't checked against measurements. In four cells of various glasses, VASP's wavenumbers agreed within about 5 cm⁻¹ (root mean square). So small a cell describes the lowest band poorly, and overstates a localised mode's participation ratio.", "columns": ["per cent of the modes", "their mean diffusivity in mm²/s", "per cent of the conductivity at 300 K", "their mean participation ratio at Γ", "per cent of the infrared intensity at Γ, by the Born charges of every cell"], "by_wavenumber_per_cm": {"0 to 100": [1.2, 2.333, 7.9, 0.28, 0.0], "100 to 200": [8.6, 0.897, 20.4, 0.45, 0.9], "200 to 300": [12.7, 0.729, 22.9, 0.47, 1.9], "300 to 400": [13.9, 0.647, 20.0, 0.48, 3.9], "400 to 500": [11.5, 0.539, 12.0, 0.47, 7.2], "500 to 600": [9.4, 0.465, 7.1, 0.42, 7.8], "600 to 700": [9.1, 0.355, 4.3, 0.38, 9.5], "700 to 800": [8.4, 0.214, 1.9, 0.28, 15.1], "800 to 900": [8.3, 0.234, 1.6, 0.23, 22.4], "900 to 1000": [7.0, 0.248, 1.1, 0.19, 14.1], "1000 to 1100": [5.8, 0.246, 0.7, 0.16, 11.4], "1100 to 1200": [3.2, 0.222, 0.3, 0.08, 4.6], "1200 to 1300": [0.7, 0.07, 0.0, 0.02, 1.3]}}, "dielectric_response": {"method": "Perturbation theory in r²SCAN+rVV10 by our DFT code, on a shifted 2×2×2 mesh, with the ions' part from the harmonic modes at Γ. One soft mode can dominate that part in a cell, so these are medians over every cell.", "known_error": "These weren't themselves checked against measurements. In 356 oxide cells both constants were a median 2% above those of a method in VASP, whose static constant erred by about 25% against measured oxides. That one was 1.6 to 1.8 times too high for five of nine films with much La or Zr, and only 0.4 to 0.6 of the four highest measured constants, those of Nb₂O₅, SrTa₂O₆, LaLuO₃ and a bismuth borate.", "electronic_dielectric_constant": 3.55, "static_dielectric_constant": 7.99, "mean_born_charges_e": {"Al": 2.77, "N": -2.34, "O": -2.0, "Si": 3.2}}, "run_times": ["r²SCAN+rVV10 relaxation, perturbation theory with a field and Allen–Feldman sums in our DFT code, 6 runs (97 to 102 atoms): 334 to 415 s each on 16 vCPUs (AMD EPYC)."]}